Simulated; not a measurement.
{"formula": "Tb3FeAlS7", "space_group": "P6_3", "property": "orbital make-up of the electronic states", "method": {"name": "r²SCAN, with Löwdin's projections of the states", "program": "our DFT code", "known_error": "In our tests on 61 crystals, our DFT code and VASP agreed within 0.05 eV on a centre and 1 point on a share nine times in ten, but another choice of orbitals often changes a share by 10 to 60% of itself, and typically moves a centre by 0.1 eV, or by 0.3 for an early metal's d and 0.7 for a metal's p."}, "notes": ["Our DFT code projects the states on free atoms' orbitals, made orthogonal by Löwdin's method, and our own script averages over energy, so counts and shares are approximate.", "A shell's centre is the mean energy of the middle 80% of its filled states, over all its element's atoms, and its marks are the means around their 10% and 90% points. Its count includes its share of the bonds, so a formally empty shell has one too.", "Energies are from the valence-band top, and states are counted down to −12 eV, or −17 for Tb 5d, Al 3p and S 3p. A shell may have gaps between its marks, so its centre is a mean and needn't be a level. Weight in a distant band can pull a mark far out, and the centre too.", "The shares of the highest filled and the lowest empty state are means over any states that are degenerate with them. Those within 0.3 eV can differ, since a flatter band nearby can outweigh that state.", "The rest of the states lies in shells that aren't named, such as most elements' outer s, or in no orbital, as between the atoms. Most metals' empty p shells aren't projected on, so their neighbours' counts and shares take in part of that weight.", "The d shell of Tb is wide enough to take in part of the neighbours' states, so its weight in the filled states can be too high.", "The remaining notes are on the crystal's structure and ground state.", "Tb is calculated as trivalent, with its 4f electrons held in the core, so their moment and levels are left out. Its PAW file is pslibrary's, regenerated with an added f projector that was set by agreement with VASP.", "r²SCAN can choose the wrong magnetic order, or give one to a crystal that really has none."], "caution": "The crystal's structure or ground state is in some doubt; see the notes after the results.", "structure": {"cell": {"a": 9.633, "c": 6.147}, "sites": [["Tb", "6c", 0.1542, 0.3776, 0], ["Fe", "2a", 0, 0, 0.1731], ["Al", "2b", "1/3", "2/3", 0.5761], ["S", "2b", "1/3", "2/3", 0.2133], ["S", "6c", 0.1018, 0.2374, 0.4138], ["S", "6c", 0.0914, 0.5698, 0.7296]], "relaxed_in": "r²SCAN", "starting_structure": "a calculated one from the Materials Project"}, "values": {"filled_shells": {"Tb 5d": {"electrons_per_atom": 1.8, "centre_eV": null, "lower_mark_eV": null, "upper_mark_eV": -2.0}, "Fe 3d": {"electrons_per_atom": 6.4, "centre_eV": -3.24, "lower_mark_eV": -5.2, "upper_mark_eV": -0.5}, "Al 3p": {"electrons_per_atom": 1.6, "centre_eV": null, "lower_mark_eV": null, "upper_mark_eV": -2.7}, "S 3p": {"electrons_per_atom": 4.8, "centre_eV": -3.31, "lower_mark_eV": -5.3, "upper_mark_eV": -1.7}}, "shares_within_0.3_eV_of_the_valence_band_top_percent": {"Fe 3d": 74, "S 3p": 18, "Tb 5d": 5, "the rest": 3}, "shares_within_0.3_eV_of_the_conduction_band_bottom_percent": {"Fe 3d": 76, "S 3p": 10, "Tb 5d": 10, "the rest": 5}, "shares_of_the_highest_filled_state_percent": {"Fe 3d": 70, "S 3p": 24, "Tb 5d": 4, "the rest": 2}, "shares_of_the_lowest_empty_state_percent": {"Fe 3d": 71, "Tb 5d": 15, "S 3p": 9, "the rest": 5}}, "ground_state": {"method": "r²SCAN", "program": "our DFT code", "energy_above_hull_meV_per_atom": 13, "magnetic_order_without_4f_moments": "antiferromagnetic", "kind_of_order_is_decided_in_this_method": false}, "notes_on_the_results": {"notes": ["Part of Tb 5d lies far down, among the s bands, which pull its lower mark down to −12.9 eV, and can pull its centre too, which comes out at −4.60 eV, so neither is given as a value.", "Part of Al 3p lies far down, among the s bands, which pull its lower mark down to −13.2 eV, and can pull its centre too, which comes out at −7.61 eV, so neither is given as a value.", "The remaining notes are on the crystal's structure and ground state.", "The crystal's relaxation moved far from the starting structure.", "The magnetic order is undecided, since the states that were compared may fill their orbitals differently.", "A distortion to a lower symmetry strains the crystal by up to 0.5% and shifts atoms by up to 0.04 Å, which is averaged out in the structure that is given.", "Without a U, the gap in r²SCAN of a compound with moments on an open d shell can be several times too narrow."]}, "run_times": {"this_property": ["Our DFT code, r²SCAN single point with density of states (48 atoms, 45 k-points, 216-point k-mesh for the density of states, spin-polarised): 27 min on 16 vCPUs (AMD EPYC)."]}}